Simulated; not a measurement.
{"material": "amorphous SiO₂/largely crystalline HfO₂ with an oxide layer of 75% Y and 25% Rb", "family": "dipole layers between amorphous silica and largely crystalline hafnia", "design": {"dopant": "Y", "codopant": "Rb", "share": 25}, "added_cations_1e14_per_cm2": {"Rb": 1.81, "Y": 5.44}, "method": "Learned potentials made this structure. NEP89 quenched the two films, and PET-MAD relaxed them, and then, with every mass set to 25 u, melted the middle of the stack at 5000 K, held it at 3200 K for 4.5 ps, cooled it to 1400 K in 9 ps and then to 100 K, and relaxed it. r²SCAN at 500 eV (PAW, Γ point, dipole correction) then relaxed it for up to 12 steps, towards 0.12 eV/Å. Atoms tagged 0 stayed where the potentials put them, and those tagged 2 moved as one body. The undoped stacks' and crystalline oxides' values were calculated beforehand in the DFT code, with the same PAW files. A threshold shift is the vacuum step of a blank, which is the same stack with a layer of HfO₂, less this stack's.", "check_against_measurements": "This method missed its check: for six elements, differences between mean shifts were 0.32 V off, where 0.25 was allowed and predicting no change gives 0.44. That supports a large change's direction, and not its size. The other quantities are unchecked. No measured shift was compared for Rb. Measured with Y alone, in other stacks: −0.14 V for 0.1 nm of its oxide, and −0.22 V for 0.7 nm (Zheng et al., IEEE Transactions on Electron Devices, 2022).", "limits": "There is no silicon channel, gate metal or fixed charge, and the layer was put at the interface by hand. The potentials have no explicit long-range electrostatics. PET-MAD's energies favour large dipoles more than r²SCAN's do, so it probably exaggerates differences between layers. The slab's free faces can set its gap. The melt's height is fixed by an assumed volume for each oxide, which the added thickness mostly repeats.", "note": "This is one small glass. Its step scatters from glass to glass by 0.6 to 1.2 V, depending on the layer, so only the mean of many is a prediction. A state's shares are as the DFT code divides it among the atoms, and another division would give other shares.", "zero_of_the_shifts": "The blank only adds HfO₂ to HfO₂, which should shift nothing, yet its vacuum step lies 0.26 ± 0.05 V from that of the stack with no layer, for an unknown cause. So the zero of these shifts is unsure by about that much, and those from the blank were mostly more negative than the measured ones.", "threshold_shift_of_all_cells_V": {"mean": -1.014, "standard_error": 0.09, "cells": 125, "mean_from_the_stack_with_no_layer": -0.749}, "r2SCAN": {"vacuum_step_hafnia_less_silica_eV": -1.639, "slab_gap_eV": 4.116, "highest_filled_state_shares": {"O": 0.95, "Si": 0.01, "Hf": 0.03, "Rb": 0.0, "Y": 0.01}, "lowest_empty_state_shares": {"O": 0.4, "Si": 0.0, "Hf": 0.59, "Rb": 0.0, "Y": 0.01}, "threshold_shift_V": -0.19, "largest_force_left_eV_per_angstrom": 0.159, "dopants": {"Rb": {"effective_coordination_number": 4.9, "oxygen_bond_angstrom": 3.038, "share_of_its_oxygens_on_Si": 0.6, "share_of_its_oxygens_on_Hf": 0.4}, "Y": {"effective_coordination_number": 4.94, "oxygen_bond_angstrom": 2.22, "share_of_its_oxygens_on_Si": 0.5, "share_of_its_oxygens_on_Hf": 0.54}}, "Si_O_Si_bridges": 42, "oxygens_on_one_Si": 12, "O_O_bonds": 0}, "structure_from_the_learned_potentials": {"cell_angstrom": [10.5, 10.5, 29.0], "elements": "O O Si O O Si O O O O Si Si O Si O O Si Si Si O Si O O O Si Si O O O O Si Si O O O O Si O O O O O Si O Si Si O Si O O O O Si O O O O O O O O Si O Si Si Si O O Si O O O O O Hf O O O O O O Hf Hf Hf Hf O Hf Hf O O O O O O O Hf O Hf O O O O O O Hf O Hf Hf O O Hf O Hf O O O O O Hf Hf Hf O O Hf O O O Hf O O O Hf Hf O O Hf O O O O Hf Hf O O O Rb Y O Y Y Y O Rb O O O O O O Y Y O", "tags": "100111001101111001110010100101000110100000010100001100010110011111110101211221212111122111112222212112211222112221221111111122221112212212112222111111111111111111", "positions_angstrom": [[1.259, 5.23, 11.589], [4.109, 6.675, 7.197], [1.584, 4.051, 7.721], [9.488, 9.271, 11.827], [7.582, 5.418, 10.548], [1.64, 3.876, 10.865], [2.352, 7.379, 5.444], [8.678, 5.124, 7.338], [3.634, 1.972, 9.731], [8.888, 3.298, 9.428], [1.629, 8.667, 6.165], [8.413, 5.415, 11.937], [0.99, 7.762, 12.871], [2.031, 8.655, 9.332], [6.965, 10.192, 11.883], [1.655, 8.47, 7.791], [7.398, 9.168, 8.254], [1.946, 6.894, 13.901], [8.38, 10.239, 11.104], [4.958, 1.414, 11.884], [3.836, 0.393, 6.022], [2.869, 3.189, 7.253], [1.329, 5.647, 14.662], [0.127, 3.354, 7.556], [4.547, 2.422, 14.742], [7.943, 5.652, 5.974], [7.91, 9.407, 5.154], [0.801, 8.101, 10.292], [6.96, 10.434, 7.334], [3.322, 7.809, 9.669], [5.672, 6.67, 7.617], [6.789, 10.482, 5.713], [5.194, 10.15, 5.472], [2.362, 10.232, 9.566], [5.064, 10.276, 9.893], [5.534, 3.272, 6.379], [10.419, 7.925, 11.647], [0.074, 8.82, 5.677], [6.182, 8.06, 8.313], [6.534, 6.389, 6.286], [7.602, 4.289, 5.101], [2.514, 9.981, 5.77], [3.943, 3.288, 6.023], [2.437, 8.099, 14.937], [9.007, 8.393, 5.88], [5.379, 10.369, 11.5], [3.984, 0.674, 7.628], [2.973, 6.073, 6.191], [8.116, 2.613, 7.004], [3.692, 1.853, 5.269], [0.572, 2.666, 10.903], [1.882, 4.343, 9.302], [9.042, 3.619, 7.852], [3.614, 4.779, 5.369], [7.008, 1.477, 5.068], [5.157, 5.849, 11.253], [8.846, 6.849, 5.327], [3.163, 3.595, 11.497], [9.023, 3.87, 12.002], [8.65, 8.45, 7.478], [5.913, 5.393, 8.585], [3.758, 0.473, 9.19], [8.897, 1.277, 11.138], [9.444, 2.773, 10.861], [4.404, 2.641, 10.98], [6.067, 5.057, 10.178], [9.43, 6.664, 11.736], [3.779, 0.97, 14.44], [7.038, 2.917, 5.838], [8.043, 9.685, 9.628], [1.665, 5.462, 6.943], [5.674, 3.494, 10.435], [0.409, 6.095, 23.925], [5.366, 6.035, 15.756], [2.913, 4.512, 19.797], [8.049, 7.836, 21.916], [5.329, 0.84, 22.112], [9.506, 7.812, 18.351], [8.094, 2.584, 23.871], [3.879, 9.642, 20.226], [0.404, 2.595, 23.93], [5.562, 9.331, 17.549], [3.059, 7.755, 19.882], [0.047, 5.995, 18.765], [2.196, 8.328, 16.912], [0.402, 9.597, 23.932], [6.801, 4.335, 23.498], [7.814, 7.731, 19.697], [9.239, 9.645, 20.257], [9.298, 4.409, 18.203], [6.701, 9.386, 19.78], [6.724, 6.04, 19.755], [8.049, 4.333, 21.913], [8.094, 9.581, 23.877], [5.328, 4.34, 22.108], [1.551, 7.846, 23.503], [0.079, 0.843, 22.114], [2.868, 0.845, 19.767], [2.799, 7.852, 21.916], [3.735, 2.636, 20.25], [6.689, 2.56, 19.777], [8.049, 0.832, 21.918], [5.328, 7.844, 22.11], [1.638, 8.843, 18.943], [5.532, 5.986, 17.688], [0.077, 7.845, 22.116], [4.213, 2.591, 22.397], [6.8, 7.836, 23.501], [1.628, 6.236, 19.974], [9.043, 0.846, 18.169], [1.549, 0.845, 23.506], [8.098, 6.08, 23.871], [9.464, 2.59, 22.4], [9.259, 2.653, 20.223], [5.652, 2.589, 23.925], [2.845, 9.597, 23.876], [3.884, 4.629, 18.016], [0.795, 9.783, 16.675], [7.762, 4.293, 19.686], [10.33, 9.749, 18.554], [10.297, 2.561, 18.439], [6.678, 4.35, 17.838], [1.261, 4.034, 18.738], [7.606, 0.727, 19.715], [2.8, 4.343, 21.912], [2.85, 6.095, 23.866], [2.847, 2.598, 23.874], [9.466, 6.089, 22.399], [6.758, 7.678, 17.808], [9.228, 6.057, 20.298], [4.132, 6.073, 20.307], [9.462, 9.592, 22.403], [6.798, 0.835, 23.503], [6.245, 0.617, 18.104], [5.656, 6.089, 23.922], [4.217, 6.092, 22.394], [4.014, 7.649, 18.05], [0.078, 4.34, 22.114], [1.302, 6.516, 17.235], [6.078, 9.256, 15.689], [1.554, 4.343, 23.501], [4.212, 9.593, 22.401], [5.651, 9.588, 23.929], [2.8, 0.849, 21.919], [5.765, 2.219, 15.772], [8.185, 3.428, 15.111], [3.064, 6.321, 11.062], [4.604, 9.279, 12.352], [1.945, 4.489, 16.388], [5.32, 2.591, 17.854], [5.353, 5.516, 13.611], [3.64, 9.728, 16.644], [8.435, 7.967, 15.096], [7.536, 5.644, 13.27], [3.38, 1.441, 17.977], [0.63, 2.596, 16.559], [4.984, 3.456, 13.595], [0.96, 0.976, 19.201], [3.397, 6.595, 13.21], [4.355, 9.358, 14.449], [2.271, 1.085, 16.182], [3.289, 3.07, 15.611]]}, "structure_after_r2SCAN": {"cell_angstrom": [10.5, 10.5, 29.0], "elements": "O O Si O O Si O O O O Si Si O Si O O Si Si Si O Si O O O Si Si O O O O Si Si O O O O Si O O O O O Si O Si Si O Si O O O O Si O O O O O O O O Si O Si Si Si O O Si O O O O O Hf O O O O O O Hf Hf Hf Hf O Hf Hf O O O O O O O Hf O Hf O O O O O O Hf O Hf Hf O O Hf O Hf O O O O O Hf Hf Hf O O Hf O O O Hf O O O Hf Hf O O Hf O O O O Hf Hf O O O Rb Y O Y Y Y O Rb O O O O O O Y Y O", "tags": "100111001101111001110010100101000110100000010100001100010110011111110101211221212111122111112222212112211222112221221111111122221112212212112222111111111111111111", "positions_angstrom": [[1.12, 5.305, 11.568], [4.109, 6.675, 7.197], [1.584, 4.051, 7.721], [9.29, 9.49, 11.93], [7.49, 5.621, 10.577], [1.542, 3.964, 10.854], [2.352, 7.379, 5.444], [8.678, 5.124, 7.338], [3.664, 2.07, 9.717], [8.831, 3.41, 9.431], [1.629, 8.667, 6.165], [8.332, 5.644, 11.958], [1.04, 8.162, 12.561], [1.785, 8.809, 9.347], [6.826, 10.395, 11.905], [1.655, 8.47, 7.791], [7.398, 9.168, 8.254], [1.764, 7.666, 13.956], [8.229, 10.41, 11.107], [4.809, 1.575, 12.013], [3.836, 0.393, 6.022], [2.869, 3.189, 7.253], [0.909, 6.607, 14.75], [0.127, 3.354, 7.556], [3.986, 3.478, 14.853], [7.943, 5.652, 5.974], [7.91, 9.407, 5.154], [0.352, 8.51, 10.092], [6.96, 10.434, 7.334], [2.927, 7.922, 9.963], [5.672, 6.67, 7.617], [6.789, 10.482, 5.713], [5.194, 10.15, 5.472], [2.22, 10.386, 9.48], [4.875, 10.322, 10.019], [5.534, 3.272, 6.379], [10.249, 8.208, 11.563], [0.074, 8.82, 5.677], [6.182, 8.06, 8.313], [6.534, 6.389, 6.286], [7.602, 4.289, 5.101], [2.514, 9.981, 5.77], [3.943, 3.288, 6.023], [2.07, 9.02, 14.865], [9.007, 8.393, 5.88], [5.233, 10.506, 11.592], [3.984, 0.674, 7.628], [2.973, 6.073, 6.191], [8.116, 2.613, 7.004], [3.692, 1.853, 5.269], [0.455, 2.762, 10.963], [1.829, 4.333, 9.297], [9.042, 3.619, 7.852], [3.614, 4.779, 5.369], [7.008, 1.477, 5.068], [5.047, 6.131, 11.228], [8.846, 6.849, 5.327], [3.032, 3.656, 11.525], [8.903, 4.061, 11.998], [8.65, 8.45, 7.478], [5.913, 5.393, 8.585], [3.664, 0.557, 9.185], [8.713, 1.463, 11.166], [9.341, 2.937, 10.884], [4.305, 2.783, 11.006], [5.965, 5.245, 10.234], [9.385, 6.866, 11.751], [3.152, 2.11, 14.414], [7.038, 2.917, 5.838], [7.939, 9.754, 9.659], [1.665, 5.462, 6.943], [5.586, 3.682, 10.596], [-0.136, 7.325, 24.011], [5.246, 7.141, 15.867], [2.379, 5.746, 19.871], [7.504, 9.066, 22.002], [4.784, 2.071, 22.198], [8.933, 9.022, 18.411], [7.548, 3.815, 23.957], [3.314, 10.86, 20.309], [-0.142, 3.825, 24.016], [4.949, 10.576, 17.459], [2.526, 8.988, 19.926], [-0.514, 7.194, 18.846], [1.632, 9.415, 16.859], [-0.143, 10.828, 24.018], [6.256, 5.566, 23.584], [7.274, 8.997, 19.813], [8.784, 10.854, 20.325], [8.743, 5.61, 18.318], [6.231, 10.637, 20.143], [6.202, 7.274, 19.784], [7.504, 5.564, 21.999], [7.548, 10.812, 23.963], [4.783, 5.571, 22.194], [1.006, 9.076, 23.588], [-0.467, 2.073, 22.2], [2.314, 2.06, 19.852], [2.254, 9.082, 22.002], [3.187, 3.857, 20.294], [6.155, 3.724, 19.898], [7.504, 2.063, 22.004], [4.783, 9.074, 22.196], [1.123, 10.023, 18.909], [5.044, 7.18, 17.81], [-0.469, 9.076, 22.202], [3.668, 3.822, 22.483], [6.254, 9.067, 23.587], [1.102, 7.469, 20.005], [8.523, 2.035, 18.23], [1.004, 2.076, 23.592], [7.553, 7.31, 23.957], [8.919, 3.82, 22.486], [8.719, 3.852, 20.317], [5.107, 3.819, 24.011], [2.299, 10.827, 23.962], [3.329, 5.861, 18.069], [0.25, 10.881, 16.652], [7.218, 5.482, 19.783], [9.811, 10.939, 18.581], [9.732, 3.751, 18.508], [6.091, 5.496, 18.018], [0.708, 5.222, 18.866], [7.108, 1.913, 19.841], [2.255, 5.574, 21.998], [2.304, 7.326, 23.952], [2.302, 3.829, 23.96], [8.921, 7.32, 22.485], [6.136, 9.012, 17.951], [8.69, 7.3, 20.392], [3.597, 7.309, 20.379], [8.917, 10.823, 22.489], [6.253, 2.066, 23.589], [5.748, 1.715, 18.23], [5.111, 7.32, 24.008], [3.671, 7.323, 22.48], [3.422, 8.816, 18.044], [-0.467, 5.571, 22.2], [0.672, 7.668, 17.241], [5.566, 10.499, 15.641], [1.009, 5.574, 23.586], [3.667, 10.823, 22.487], [5.106, 10.819, 24.015], [2.254, 2.08, 22.005], [5.128, 3.117, 15.928], [7.262, 2.849, 14.114], [2.914, 6.468, 11.391], [4.508, 9.524, 12.61], [1.408, 5.577, 16.537], [4.803, 3.717, 17.986], [5.331, 6.375, 13.771], [3.062, 10.832, 16.517], [7.824, 8.694, 15.543], [7.431, 5.895, 13.268], [2.908, 2.463, 18.043], [0.148, 3.712, 16.701], [4.656, 4.372, 13.707], [0.425, 2.167, 19.262], [3.206, 7.082, 13.477], [3.842, 10.535, 14.378], [1.718, 2.207, 16.235], [2.781, 4.197, 15.704]]}, "run_times": ["melt and quench of 2 cells with the learned potential PET-MAD, 64 runs (162 atoms): 2,376 to 4,956 s each on 4 vCPUs (AMD EPYC, Intel Xeon).", "r²SCAN relaxation, 126 runs (162 atoms): 130 to 880 s each on 16 vCPUs (AMD EPYC, Intel Xeon).", "HSE06 single point, 4 runs (162 atoms): 788 to 1,684 s each on 16 vCPUs (Intel Xeon)."]}